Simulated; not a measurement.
{"formula": "Ir2FeGa", "space_group": "P4/mmm", "property": "Bader charges", "method": {"name": "r²SCAN, with Bader's analysis of the density", "program": "our DFT code", "known_error": "In our tests on over 100 crystals, our DFT code's and VASP's mean charges of an element differed by 0.01 e in the median, and by about 0.3 e at most, in perchlorates, where our DFT code's match a calculation with all the electrons."}, "notes": ["A Bader charge is not an oxidation state: in a salt it's usually smaller, and in an alloy it also counts how the atoms share the space.", "Our own script averages the atoms' charges, and gives any maximum of the density on a bond between two like atoms of a non-metal or metalloid to those atoms.", "Electrons between the atoms, as in an electride, count as an atom's unless the density has a maximum there.", "The values leave out spin–orbit coupling.", "The remaining notes are on the crystal's structure and ground state.", "r²SCAN puts the magnetic metals Cr, Fe and Co too low in energy beside many of their compounds, so one that has been made can seem unstable, most of all where that element is among its competing phases.", "r²SCAN can give a metal moments that are too large, or that the real one lacks, and can choose the wrong order."], "values": {"mean_charges_e": {"Ir": -0.86, "Fe": 0.86, "Ga": 0.85}, "mean_basin_volumes_Å3": {"Ir": 17.9, "Fe": 9.3, "Ga": 9.7}}, "structure": {"cell": {"a": 3.021, "c": 5.994}, "sites": [["Ir", "2g", 0, 0, 0.2502], ["Fe", "1c", 0.5, 0.5, 0], ["Ga", "1d", 0.5, 0.5, 0.5]], "relaxed_in": "r²SCAN", "starting_structure": "a calculated one from the Open Quantum Materials Database"}, "ground_state": {"method": "r²SCAN", "program": "our DFT code", "energy_above_hull_meV_per_atom": 22, "magnetic_order": "ferromagnetic"}, "notes_on_the_results": {"notes": ["The remaining notes are on the crystal's structure and ground state.", "The crystal lies 22 meV per atom above another structure of this formula, one from the Materials Project in space group Fm-3m."]}, "run_times": {"this_property": ["Our DFT code, r²SCAN single point with Bader charges (4 atoms, 3,872 k-points, spin-polarised): 85 s on 4 vCPUs (Intel Xeon)."]}}